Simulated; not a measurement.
{"formula": "CsLu2CuS4", "space_group": "Cmcm", "property": "band gap", "method": {"name": "HSE06, without phonons or spin–orbit coupling, but for the values that name the coupling", "program": "dft", "known_error": "In our tests on 80 compounds of Cu or Ag, HSE06 missed the measured gap by 0.35 eV on average, and was usually too narrow."}, "notes": ["Coordinates of k are in the reciprocal axes of the conventional cell."], "values": {"band_gap_eV": 2.13, "gap_type": "indirect", "valence_top_at": "zone-boundary point k = (0, 1, 0.5)", "conduction_bottom_at": "zone-boundary point k = (0, 1, 0)", "least_direct_gap_eV": 2.17, "least_direct_gap_at": "zone-boundary point k = (0, 1, 0)", "band_gap_with_spin_orbit_eV": 2.12}, "structure": {"cell": {"a": 3.935, "b": 13.833, "c": 13.676}, "sites": [["Cs", "4c", 0, 0.1063, 0.25], ["Lu", "8f", 0, 0.3661, 0.0616], ["Cu", "4c", 0, 0.8299, 0.25], ["S", "4a", 0, 0, 0], ["S", "4c", 0, 0.4164, 0.25], ["S", "8f", 0, 0.2553, 0.6033]], "relaxed_in": "r²SCAN", "starting_structure": "a calculated one from the Open Quantum Materials Database"}, "ground_state": {"method": "r²SCAN", "program": "dft", "energy_above_hull_meV_per_atom": 26, "band_gap_eV": 1.37, "magnetic_order": "none"}, "notes_on_the_results": {"notes": ["At their nearest, the two edges' k-points lie 0.23 Å⁻¹ apart.", "The gap with spin–orbit coupling is HSE06's, less the 0.01 eV that the coupling takes from the gap in r²SCAN on this structure."]}, "run_times": {"this_property": ["HSE06 single point with band energies (16 atoms, 40 k-points, bands at 3 k-points): 75 s on 16 vCPUs (Intel Xeon).", "r²SCAN+SOC single point with band energies (16 atoms, 24 k-points, with a search for the band edges over many further k-points): 21 s on 16 vCPUs (Intel Xeon).", "Together these used 26 vCPU-minutes.", "Of these, the runs added for a study of the band edges with spin–orbit coupling (methods run: r²SCAN+SOC) used 5.6 vCPU-minutes.", "A calculation may also rest on runs that weren't added for it."]}}